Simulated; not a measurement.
{"formula": "BaAuBi2", "space_group": "Cmcm", "property": "optical response and colour of a metal", "method": {"name": "r²SCAN+rVV10", "program": "dft", "known_error": "In our tests on 21 metals, its reflectance near 633 nm missed the measured one by 4 percentage points in the median, but by 19 to 28 in copper, TiN and AuAl₂, and in an earlier test by 38 in VN."}, "notes": ["The spectrum is that of independent particles, without local fields or spin–orbit coupling. The free electrons' damping isn't calculated, but taken as 0.1 eV. The transitions between bands are smeared by 0.1 eV, and their lifetimes, which would smooth peaks and dips, are left out.", "A reflectance is a flat surface's at normal incidence, and the colour is that of its mirror reflection in daylight. They and ε are means over polarisations. The film is free-standing and has that mean ε, and the sunlight is AM1.5G. The sphere is far smaller than the wavelength, and a value for a range is a mean over photon energy. The dip is the lowest clear local minimum from 390 to 750 nm, and its place is only rough.", "r²SCAN+rVV10 puts the filled d bands of Au too high, so any transitions from them begin too low, in a true metal by some tenths of an eV.", "The lowest plasmon is taken as the first energy at which ε₁ rises through zero with an ε₂ under 2, or under 5 if that zero is sharp. The strongest peak of energy loss can lie far higher. Over 8 eV ε₁ often grazes zero, so the plasmon can be many eV wide, and another zero could have counted. Its energy hasn't been tested against measurement."], "values": {"unscreened_plasma_energy_of_free_electrons_eV": 4.44, "least_unscreened_plasma_energy_over_polarisations_eV": 1.81, "polarisation_of_plasmon_and_onset": "along c", "lowest_plasmon_eV": 10.34, "interband_onset_eV": null, "reflectance_percent": {"450 nm": 42, "550 nm": 44, "633 nm": 45, "650 nm": 46}, "permittivity_at_633_nm": {"ε1": 2.4, "ε2": 13}, "dip_in_reflectance": {"wavelength_nm": 510, "reflectance_percent": 41}, "interband_ε2": {"0.5 eV": 33, "0.75 eV": 19, "1 eV": 15, "1.25 eV": 10, "1.5 eV": 11, "2 eV": 13, "3 eV": 13, "5 eV": 7.2}, "colour_CIELAB": {"L*": 72, "a*": 2, "b*": 2, "C*": 3}, "sunlight_absorbed_by_an_opaque_piece_percent": 47, "daylight_through_a_10_nm_film_percent": 35, "width_of_hyperbolic_range_eV": 0.18, "absorption_of_a_small_sphere_in_water_um2_per_um3": {"400 to 700 nm": 17, "700 to 1350 nm": 8.2}, "mean_interband_ε2_from_800_to_2500_nm": 16}, "structure": {"cell": {"a": 4.898, "b": 19.5, "c": 5.41}, "sites": [["Ba", "4c", 0, 0.1057, 0.25], ["Au", "4c", 0, 0.3205, 0.25], ["Bi", "4c", 0, 0.4641, 0.25], ["Bi", "4c", 0, 0.7456, 0.25]], "relaxed_in": "r²SCAN+rVV10", "starting_structure": "a calculated one from the Alexandria database"}, "ground_state": {"method": "r²SCAN+rVV10", "program": "dft", "energy_above_hull_meV_per_atom": 58, "magnetic_order": "none"}, "notes_on_the_results": {"notes": ["The free electrons' plasma energy is 4.44 eV (4.4 along a, 1.8 along b and 6.1 along c). The plasmon is given for light polarised along c, where the crystal conducts best. That polarisation's ε₁ first rises through zero at 2.89 eV, but with an ε₂ of 11 that is too damped to count as a plasmon. The lowest zero that is sharp, or has little loss, is the plasmon at 10.34 eV.", "Up to 8 eV, the mean ε₂ of the transitions between bands has a local peak of 14 at 1.8 eV. For light polarised along c, the ε₂ of the transitions between bands is already over 1 at 0.3 eV, the lowest energy that is looked at, so no onset is given. A clear window, in which it stays under 1 just above the plasmon, is looked for only where the plasmon lies under 5 eV.", "At 633 nm, by axis, ε is 2.7 + 7.5i along a, 10 + 18i along b and −5.5 + 13i along c. Depending on the polarisation, it reflects 32% along a, 47% along b and 57% along c, a contrast of 25 points.", "The absorption of a small sphere of it in water has no strong, clear peak between 0.5 and 5 eV, but rises to 73 μm² per μm³ by 5 eV. The sphere's plasmon needs ε₁ near −3.5 and a small ε₂.", "From 1.20 eV to 1.38 eV the crystal is hyperbolic: ε₁ is negative for one polarisation and positive for another, and in both larger in size than ε₂. The loss matters least at 1.34 eV, where ε is −4.2 + 7.0i along a, 14 + 12i along b and −14 + 13i along c. Its lower end is set by the positive ε₁, and just beyond it ε is 12 + 12i along b. Its upper end is set by the negative ε₁, and just beyond it ε is −12 + 12i along c."]}, "run_times": {"this_property": ["r²SCAN+rVV10 single point with independent-particle optics (8 atoms, 216 k-points, 108-point k-mesh for the optics, 141 bands, k·p interpolation between the k-points): 1.8 min on 4 vCPUs (AMD EPYC)."]}}